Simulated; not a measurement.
{"formula": "Bi2ReO6", "space_group": "Aea2", "property": "electric field gradients and quadrupole couplings", "method": {"name": "r²SCAN", "program": "dft", "known_error": "In our tests on 74 crystals, none a known magnet or with a U, 83 quadrupole couplings lay typically 10% from the measured ones, but small ones can be far off, and in four salts with nearly degenerate d orbitals Fe's Mössbauer splittings were mostly 1.6 to 3 times too large."}, "notes": ["The gradients are for atoms at rest. Vzz is the tensor's principal value of largest size. A coupling is the size of eQVzz/h, for the isotope's tabulated quadrupole moment Q (Stone, IAEA, INDC(NDS)-0833, 2021, and for Bi arXiv:2503.19488). A site's number counts its element's sites in the structure's order. The gradients are calculated with harder PAW data than usual, which can change the gradients at elements other than Bi by about a tenth.", "Spin–orbit coupling is left out, which can move the gradients at and beside Bi and Re. In our tests it moved some heavy elements' by next to nothing, and Bi's in Bi₂Se₃ by over half.", "The gradients are those of the magnetic state, whose order, uneven filling of the orbitals or slight distortion can give a site a gradient or an asymmetry that the structure's symmetry forbids. Where it makes a site's atoms differ, the largest is given. An NQR line leaves out the hyperfine field of that order, which would split it.", "The remaining notes are on the crystal's structure and ground state.", "Without a U, r²SCAN can turn an insulating oxide or halide with moments into a metal.", "r²SCAN can give a metal moments that are too large, or that the real one lacks, and can choose the wrong order."], "caution": "Some of these results are doubtful; see the notes after them.", "values": {"sites": {"Bi": {"Vzz_1e21_V_per_m2": -37.6, "asymmetry": 0.4, "Vzz_axis": "at 22° to its shortest bond (to O)", "isotope": "209Bi", "quadrupole_coupling_size_MHz": 383, "highest_NQR_line_MHz": 63.1}, "Re": {"Vzz_1e21_V_per_m2": -15.2, "asymmetry": 0.4, "isotope": "187Re", "quadrupole_coupling_size_MHz": 711, "highest_NQR_line_MHz": 207}, "O1": {"Vzz_1e21_V_per_m2": 1.68, "asymmetry": 0.68, "isotope": "17O", "quadrupole_coupling_size_MHz": 1.04, "highest_NQR_line_MHz": 0.291}, "O2": {"Vzz_1e21_V_per_m2": -3.06, "asymmetry": 0.66, "isotope": "17O", "quadrupole_coupling_size_MHz": 1.9, "highest_NQR_line_MHz": 0.53}, "O3": {"Vzz_1e21_V_per_m2": 5.5, "asymmetry": 0.16, "isotope": "17O", "quadrupole_coupling_size_MHz": 3.4, "highest_NQR_line_MHz": 1.02}}}, "structure": {"cell": {"a": 5.347, "b": 16.715, "c": 5.353}, "sites": [["Bi", "8b", 0.0191, 0.1722, 0], ["Re", "4a", 0, 0, 0.4593], ["O", "8b", 0.0636, 0.1105, 0.434], ["O", "8b", 0.2406, 0.2492, 0.7299], ["O", "8b", 0.2471, 0.4851, 0.2025]], "relaxed_in": "r²SCAN", "starting_structure": "a guess, made by putting other elements into another crystal's structure, and relaxing or resizing it with learned potentials"}, "ground_state": {"method": "r²SCAN", "program": "dft", "energy_above_hull_meV_per_atom": 12, "magnetic_order": "ferromagnetic", "kind_of_order_is_decided_in_this_method": false}, "notes_on_the_results": {"notes": ["By Löwdin's projections, Bi's p orbital along the axis of Vzz holds 0.61 electrons, and the two across it 0.51 each on average. These counts move charge from anions to cations, so they compare only between sites with like neighbours, and to about 0.03 electron. In our tests an imbalance of under 0.2 electron followed the gradient poorly.", "At Re, O1, O2 and O3, a coarser mesh of k-points may change the gradient by up to a quarter, or by 0.04 × 10²¹ V/m² where it is small.", "The remaining notes are on the crystal's structure and ground state.", "The magnetic order is undecided, since the lowest states are too close to rank with confidence."]}, "run_times": {"this_property": ["r²SCAN single point with electric field gradients, 2 runs (18 atoms, spin-polarised, 800 eV cutoff): 4.5 min (378 k-points) and 5.3 min (768 k-points) on 16 vCPUs (Intel Xeon).", "r²SCAN single point (18 atoms, 400 k-points, spin-polarised): 97 s on 16 vCPUs (Intel Xeon).", "Together these used 3.0 vCPU-hours."]}}